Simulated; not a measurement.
{"formula": "Ta2Fe7", "space_group": "Fmmm", "property": "relaxed structure and formation energy", "method": {"name": "r²SCAN", "program": "dft", "known_error": "On magnetic metals in our tests, it missed measured formation enthalpies by 0.08 eV per atom and volumes by 2% on average. Its competing phases and elements may have used any of our builds. Put on one zero, their energies agreed within 0.13 meV per atom in nine of ten, but about one magnetic run in fifty ended in another state."}, "notes": ["The values with spin–orbit coupling rest on a further run, with no atom moved and the spins started along c. All the others leave it out.", "The hull is built from a list of measured and predicted phases of these elements, in the same method. Most of those were relaxed by a learned potential and then loosely by DFT, which in a few left the potential's cell as it was.", "In our tests the cohesive energies of 22 transition metals missed by 0.4 eV per atom on average, and a compound carries its elements' errors in proportion.", "The states at the Fermi level are averaged over about 0.1 eV.", "A label such as Fe1 counts that element's sites, in the structure's order.", "The formation energy is relative to bcc Ta and ferromagnetic bcc Fe.", "Our list of phases has no other structure of this formula, so none was compared.", "r²SCAN puts the magnetic metals Cr, Fe and Co too low in energy beside many of their compounds, so one that has been made can seem unstable, most of all where that element is among its competing phases. In our tests, the formation energies of CoSb, Co₂P, Zr₂Co, HfCo₂, FeGe, FeSi and Cr₃Si lay about 0.1 to 0.2 eV per atom above measured ones, but those of Pt's alloys with Cr or Fe (CrPt₃, FePt, FePt₃ and Fe₃Pt) lay about as far below.", "r²SCAN can give a metal moments that are too large, or that the real one lacks, and can choose the wrong order."], "values": {"formation_energy_eV_per_atom": -0.034, "energy_above_hull_meV_per_atom": 23, "cohesive_energy_eV_per_atom": 5.43, "band_gap_eV": 0.0, "states_at_fermi_level_per_eV_per_atom": 0.49, "unenhanced_sommerfeld_coefficient_mJ_per_K2_per_mol_of_atoms": 1.17, "density_g_per_cm3": 10.77, "volume_Å3_per_atom": 12.89, "magnetic_order": "ferrimagnetic", "kind_of_order_is_decided_in_this_method": true, "net_moment_μB_per_formula_unit": 15.1, "formation_energy_with_spin_orbit_eV_per_atom": -0.037, "band_gap_with_spin_orbit_eV": 0.0, "states_at_fermi_level_with_spin_orbit_per_eV_per_atom": 0.51, "dimensions_of_bonding": 3, "is_polar": false, "nearest_neighbours_Å": {"Fe–Fe": 2.32, "Ta–Fe": 2.73}, "neighbours": {"Ta": "14 Fe at 2.73 to 2.84 Å and 1 Ta at 3.11 Å", "Fe1": "8 Fe (4 at 2.37 and 4 at 2.50 Å) and 4 Ta at 2.80 Å [icosahedron]", "Fe2": "8 Fe (2 at 2.33, 2 at 2.37 and 4 at 2.51 Å) and 4 Ta at 2.83 Å [icosahedron]", "Fe3": "9 Fe at 2.32 to 2.96 Å and 4 Ta (1 at 2.73, 2 at 2.75 and 1 at 2.84 Å)"}, "lowest_mixture_of_other_formulas": [{"formula": "TaFe5", "space_group": "F-43m", "share_of_atoms": 0.667, "formation_energy_eV_per_atom": -0.043, "structure_is_from": "Alexandria"}, {"formula": "TaFe2", "space_group": "P6_3/mmc", "share_of_atoms": 0.333, "formation_energy_eV_per_atom": -0.083, "structure_is_from": "the Materials Project"}], "energy_above_that_mixture_meV_per_atom": 23}, "structure": {"cell": {"a": 4.66, "b": 8.252, "c": 12.07}, "sites": [["Ta", "8i", 0, 0, 0.3714], ["Fe", "4a", 0, 0, 0], ["Fe", "8e", 0.25, 0.25, 0], ["Fe", "16m", 0, 0.1627, 0.1747]], "relaxed_in": "r²SCAN", "before_relaxation": {"source": "a calculated one, made by putting other elements into a structure from the Materials Project or the Crystallography Open Database and relaxing it with the learned potential PET-OMat", "space_group": "C2/m", "cell": {"a": 4.632, "b": 8.189, "c": 6.176, "beta": 106.14}, "sites": [["Ta", "4i", 0.4019, 0, 0.7427], ["Fe", "2a", 0, 0, 0], ["Fe", "4e", 0.25, 0.25, 0], ["Fe", "8j", 0.1375, 0.1628, 0.3505]]}}, "notes_on_the_results": {"notes": ["DFT reaches this structure both by itself and after a learned potential has taken the relaxation's first steps. No distortion of lower symmetry was looked for, except any that an order of spins or orbitals brings, so the crystal may be unstable against one.", "The crystal's relaxation began in space group C2/m with 9 atoms in the primitive cell, and ended within 0.03 Å of the higher symmetry of space group Fmmm."]}, "run_times": {"relaxation_and_ground_state": ["The learned potential PET-OMat, first guess at the structure, which DFT may not use (9 atoms): 12 s on 4 vCPUs (Intel Xeon).", "r²SCAN single point, 5 runs (9 atoms, spin-polarised): from 19 s (80 k-points) to 81 s (294 k-points, light settings) on 4 vCPUs (Intel Xeon), summing to 4.4 min.", "r²SCAN single point, 6 runs (spin-polarised, light settings): from 72 s (9 atoms, 320 k-points) to 16 min (18 atoms, 160 k-points) on 16 vCPUs, summing to 36 min.", "r²SCAN single point (18 atoms, 160 k-points, spin-polarised, light settings): 71 s on one H100 GPU.", "r²SCAN relaxation, 4 runs (9 atoms, spin-polarised): from 20 s (180 k-points, 3 steps) to 82 s (384 k-points, 8 steps) on 4 vCPUs, summing to 2.8 min.", "r²SCAN relaxation, 8 runs (spin-polarised): from 18 s (9 atoms, 756 k-points, 4 steps) to 55 s (18 atoms, 192 k-points, 7 steps) on 16 vCPUs (AMD EPYC), summing to 4.2 min.", "r²SCAN relaxation (18 atoms, 192 k-points, spin-polarised, 4 steps): 4 s on one H100 GPU.", "r²SCAN single point, 10 runs (light settings): from 7 s (9 atoms, 320 k-points) to 63 s (18 atoms, 160 k-points, spin-polarised) on 4 vCPUs, summing to 5.5 min.", "r²SCAN single point, 4 runs (9 atoms, spin-polarised, light settings): from 10 s (320 k-points) to 19 s (294 k-points) on 16 vCPUs, summing to 58 s.", "r²SCAN single point, with its SCF unconverged, 3 runs (spin-polarised, light settings): from 6.2 min (9 atoms, 320 k-points) to 13 min (18 atoms, 160 k-points) on 4 vCPUs (Intel Xeon), summing to 32 min.", "r²SCAN single point with band energies (9 atoms, 756 k-points, bands at 255 k-points, spin-polarised): 54 s on 4 vCPUs (Intel Xeon 6975P-C).", "r²SCAN single point with band energies (9 atoms, 756 k-points, bands at 254 k-points, spin-polarised): 21 s on 16 vCPUs (AMD EPYC).", "r²SCAN single point with density of states (9 atoms, 180 k-points, 1,440-point k-mesh for the density of states, spin-polarised): 13 s on 16 vCPUs (AMD EPYC).", "r²SCAN+SOC single point with density of states (9 atoms, 180 k-points, 1,440-point k-mesh for the density of states): 2.6 min on 16 vCPUs (AMD EPYC).", "Together these used 15 vCPU-hours and 75 s of an H100."]}}